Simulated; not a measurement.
{"film": "amorphous In₂O₃", "guest": "Cd", "charge": "+2", "method": "Plane-wave PAW DFT in our DFT code, at Γ, in fixed periodic cells with one added atom of the guest. Many starts were proposed by a learned potential, and r²SCAN found every structure here, with a cutoff of 330 eV, coarse grids and a held total spin. Energies are single points at those structures, with a free spin and the program's search for lower electronic states, in r²SCAN, r²SCAN+rVV10 and PBEsol at 570 eV, and in HSE06 and DD-PBE0 at 510 eV. (The cutoffs are smooth, and the program's warnings quote their upper ends, 10% higher.) Another method may prefer another site, spin or path than r²SCAN's. DD-PBE0 is PBE0 with 1/ε∞ of exact exchange, here 0.23. A full shell with a wide gap was tested for a magnetic state only in r²SCAN. There is no spin–orbit coupling, and no thermal or zero-point term. A cell's highest filled and lowest empty Kohn–Sham levels are given where they lie at the guest, shifted for its images, which can put them outside the gap.", "cells": "The film is modelled by 6 periodic cells, with no surface, which were chosen from 8 for a low energy and a wide gap. First the learned potential PET-MAD-S 1.6 quenched them from the melt at a median rate of about 60 K/ps, with springs to keep hot anions from pairing. r²SCAN, in an earlier build of our DFT code, then aged each by keeping whichever of over 100 local disturbances lowered it, and r²SCAN+rVV10 relaxed it to zero stress. This record uses 2 of them.", "check_against_measurements": "This film and charge haven't been checked. In the method's main check, which it missed, singly charged ions' barriers in SiO₂ and As₂Se₃ were about a quarter too low. Six looser comparisons were from 56% too low to 31% too high, and four disputed or doubtful measurements were missed by factors of 2 to 9.", "known_errors": "Cells' barriers scatter by a median 21% of their mean. A missed chain leaves a barrier too high, and a missed site too low. Searched twice as hard from another seed, 11 barriers under 2.8 eV moved by a mean of 7% (37% at worst). Higher ones are usually too high: 11 moved by a mean of 12% (39% at worst), mostly downwards. The RPA, at r²SCAN's structures, differed from 113 full shells' barriers by a mean of 4%, and VASP's r²SCAN from 14 barriers by 1%. In cells four times as large, 9 barriers at charge +1 moved by a mean of 1.4%, and 3 other saddles weren't found again. Real films have rarer and deeper traps, and other defects, than a few small cells do.", "film_alone": {"atoms_in_a_cell": {"In": 42, "O": 63}, "density_g_per_cm3": 7.13, "r²SCAN_permittivity_at_Γ_as_a_median_of_three_cells": {"static": 15.25, "optical": 4.4}, "gap_at_Γ_eV": {"r²SCAN": 1.14, "r²SCAN+rVV10": 1.1, "PBEsol": 0.56, "HSE06": 2.1, "DD-PBE0": 2.64}}, "definitions": "A cell's barrier is the highest top on the lowest chain of hops found that takes the guest from its lowest site to a site at least 10 Å away, and counts from the lowest site. The search, in r²SCAN, pulled the guest from the low sites in many directions, ran elastic bands between some of them, converged the saddles that mattered, and relaxed to both sides of each. The other methods were run only at the first site and r²SCAN's one or two highest tops, so they can miss their own highest. It's that atom's own barrier, with no field and no other defect. The charge is the whole cell's, and the barrier has no correction for its images. The film's strain energy is that of its atoms as they stand, with the guest taken away, over the untouched film. Its lasting change compares the last site with the first, each emptied and relaxed. Two of the film's atoms count as bonded up to 0.33 Å over their covalent radii's sum, unless both are Si, Ge, B or P and they share two or more N, O or C neighbours. A bond is listed as broken or made only if their distance also changes by over 0.5 Å, and a metal's contacts with metals, Si or Ge aren't listed.", "this_charge's_mean_energy_over_the_stablest_at_mid-gap_eV": {"r²SCAN": 0.0, "HSE06": 0.0}, "mean_barrier_eV": {"r²SCAN": 2.12, "r²SCAN+rVV10": 2.13, "PBEsol": 1.97, "HSE06": 1.94, "DD-PBE0": 1.96}, "methods_spread_percent_of_r²SCAN's": 9, "methods_agree_on_the_cells'_order": true, "rates": {"about": "log₁₀ of the rate a second of such a move, from each method's mean barrier, with an assumed prefactor of 10¹³ a second, no field, and the film and the charge unchanged. An error of 0.2 eV is 1.5 powers of ten at 400 °C.", "100 °C": {"r²SCAN": -15.6, "r²SCAN+rVV10": -15.8, "PBEsol": -13.6, "HSE06": -13.2, "DD-PBE0": -13.5, "r²SCAN's_slowest_and_fastest_cells": [-16.8, -14.4]}, "400 °C": {"r²SCAN": -2.9, "r²SCAN+rVV10": -2.9, "PBEsol": -1.7, "HSE06": -1.5, "DD-PBE0": -1.7, "r²SCAN's_slowest_and_fastest_cells": [-3.5, -2.2]}}, "by_cell": {"cell 1": {"search": "220 pulls and 14 bands met 98 sites and 21 converged saddles, in 8,573 force calls, of which the last 3,865 gained little or nothing.", "barrier_eV": {"r²SCAN": 2.03, "r²SCAN+rVV10": 2.04, "PBEsol": 1.81, "HSE06": 1.87, "DD-PBE0": 1.89}, "r²SCAN": {"lowest_site": {"film's_bonds_changed": {"broken": {"In–O": 4}}, "neighbours_Å": "O 2.21, O 2.23, O 2.33, O 2.40, O 2.52, O 2.60, In 2.85, In 2.92", "guest's_Bader_charge_e": 1.22, "cell's_moment_μB": 0, "film's_strain_energy_eV": 2.47, "atoms_within_3.6_Å_of_the_guest_xyz": "O 1.46 1.03 1.30; O 1.37 -1.75 -0.18; O -2.21 -0.74 -0.02; O 0.37 1.85 -1.50; O -1.46 1.89 0.80; O -0.30 -1.42 2.16; In -1.12 0.44 2.59; In -0.21 -2.86 0.55; In -0.95 0.62 -2.69; O 0.68 -0.64 -2.88; In 2.17 2.08 -0.38; In 2.46 -1.36 -2.01; O 3.35 0.38 -1.12; In -3.36 1.16 0.05"}, "highest_top": {"distance_from_the_lowest_site_Å": 6.2, "film's_bonds_changed_since_then": {"broken": {"In–O": 6}, "made": {"In–O": 6}}, "neighbours_Å": "O 2.09, O 2.09, O 2.22, O 2.35, O 2.59, In 2.62, In 2.69", "guest's_Bader_charge_e": 1.18, "cell's_moment_μB": 0, "film's_strain_energy_eV": 3.79, "atoms_within_3.6_Å_of_the_guest_xyz": "O -0.46 1.11 -1.71; O 1.41 0.48 1.46; O 0.36 -2.12 -0.52; O -2.34 0.22 -0.18; O -0.30 -1.32 2.21; In 1.61 -1.73 1.15; In -1.26 2.38 0.11; O -1.34 1.26 2.15; In -1.88 -0.53 -2.12; O 3.13 -0.72 -0.21; In -2.58 -0.78 1.79; In 0.33 0.48 3.27; In 3.20 1.29 0.70; O 2.56 2.10 -1.23"}, "hops": [{"top_eV": 1.87, "neighbours_at_the_top_Å": "O 2.14, O 2.17, O 2.18, O 2.21, O 2.61, In 2.75, In 2.79", "next_site_eV": 0.67, "neighbours_there_Å": "O 2.15, O 2.18, O 2.22, O 2.37, O 2.43, O 2.66, In 2.76", "guest_moves_Å": 5.5, "film's_largest_move_Å": 1.0, "lesser_sites_passed": 2}, {"top_eV": 2.03, "neighbours_at_the_top_Å": "O 2.09, O 2.09, O 2.22, O 2.35, O 2.59, In 2.62, In 2.69", "next_site_eV": 0.54, "neighbours_there_Å": "O 2.12, O 2.20, O 2.21, O 2.27, O 2.51, O 2.58, In 2.74", "guest_moves_Å": 5.1, "film's_largest_move_Å": 2.2, "lesser_sites_passed": 3}, {"top_eV": 1.4, "neighbours_at_the_top_Å": "O 2.20, O 2.21, O 2.21, O 2.22, O 2.57, In 2.72", "next_site_eV": 0.03, "neighbours_there_Å": "O 2.18, O 2.22, O 2.28, O 2.46, O 2.47, In 2.78, In 2.97", "guest_moves_Å": 3.7, "film's_largest_move_Å": 2.3}], "film's_bonds_changed_at_the_end": {"broken": {"In–O": 1}, "made": {"In–O": 1}}, "lasting_change_in_the_film_eV": 0.0}}, "cell 2": {"search": "6 paths that a learned potential proposed, 291 pulls and 15 bands met 99 sites and 32 converged saddles, in 10,893 force calls, of which the last 3,932 gained little or nothing.", "barrier_eV": {"r²SCAN": 2.21, "r²SCAN+rVV10": 2.22, "PBEsol": 2.13, "HSE06": 2.01, "DD-PBE0": 2.02}, "r²SCAN": {"lowest_site": {"film's_bonds_changed": {"broken": {"In–O": 8}, "made": {"In–O": 8}}, "neighbours_Å": "O 2.12, O 2.15, O 2.30, O 2.34, O 2.39, O 2.60", "guest's_Bader_charge_e": 1.23, "cell's_moment_μB": 0, "film's_strain_energy_eV": 2.39, "atoms_within_3.6_Å_of_the_guest_xyz": "O 0.72 -1.70 -1.05; O -0.50 1.82 -1.02; O -1.01 1.17 1.71; O 1.39 -0.57 1.79; O -2.16 -0.55 -0.86; O -1.02 -1.72 1.66; In 0.81 -2.55 1.18; In -2.79 0.34 1.02; In 0.01 2.91 0.83; O 2.83 0.81 -0.81; In 2.14 -0.56 -2.17; In -0.19 -0.28 3.15; In -1.97 0.79 -2.46; In 3.06 0.55 1.29"}, "highest_top": {"distance_from_the_lowest_site_Å": 9.3, "film's_bonds_changed_since_then": {"broken": {"In–O": 8}, "made": {"In–O": 4}}, "neighbours_Å": "O 2.11, O 2.12, O 2.34, O 2.39, O 2.43, In 2.93", "guest's_Bader_charge_e": 1.24, "cell's_moment_μB": 0, "film's_strain_energy_eV": 3.36, "atoms_within_3.6_Å_of_the_guest_xyz": "O 0.66 -0.17 2.00; O -1.20 0.97 -1.45; O 1.74 0.75 -1.38; O -1.91 0.13 1.43; O 0.47 -1.85 -1.50; In -0.88 -0.67 -2.62; In 2.48 -1.49 -0.47; O -1.31 -2.61 0.61; In -0.74 1.52 2.49; O 0.89 2.59 1.31; In -0.21 -2.07 2.30; In 2.60 1.90 0.16; In -3.01 1.22 -0.06; O 1.55 -2.83 0.91; O 3.36 0.01 0.80; O -1.86 2.78 0.96"}, "hops": [{"top_eV": 0.87, "neighbours_at_the_top_Å": "O 2.12, O 2.14, O 2.30, O 2.36, O 2.42, O 2.55", "next_site_eV": 0.25, "neighbours_there_Å": "O 2.15, O 2.15, O 2.28, O 2.37, O 2.39", "guest_moves_Å": 0.4, "film's_largest_move_Å": 1.9, "lesser_sites_passed": 2}, {"top_eV": 2.01, "neighbours_at_the_top_Å": "O 2.18, O 2.18, O 2.28, O 2.33, O 2.36, In 2.85", "next_site_eV": 0.94, "neighbours_there_Å": "O 2.12, O 2.15, O 2.23, O 2.28, O 2.66", "guest_moves_Å": 2.7, "film's_largest_move_Å": 1.9, "lesser_sites_passed": 1}, {"top_eV": 1.85, "neighbours_at_the_top_Å": "O 2.09, O 2.09, O 2.29, O 2.33, In 3.10", "next_site_eV": 0.43, "neighbours_there_Å": "O 2.12, O 2.14, O 2.31, O 2.35, O 2.43, O 2.53", "guest_moves_Å": 4.5, "film's_largest_move_Å": 2.6, "lesser_sites_passed": 7}, {"top_eV": 2.21, "neighbours_at_the_top_Å": "O 2.11, O 2.12, O 2.34, O 2.39, O 2.43, In 2.93", "next_site_eV": 0.77, "neighbours_there_Å": "O 2.13, O 2.13, O 2.18, O 2.36, In 3.08", "guest_moves_Å": 3.1, "film's_largest_move_Å": 2.6, "lesser_sites_passed": 2}], "film's_bonds_changed_at_the_end": {"broken": {"In–O": 12}, "made": {"In–O": 9}}, "lasting_change_in_the_film_eV": -0.12}}}, "doubts": ["Some of these results are doubtful; see the notes after them."], "notes_on_the_results": {"doubts": ["In cell 2 the guest leaves the film damaged, so a lower way probably exists, which may be a collective one."]}, "run_times": ["further relaxations at one charge, in r²SCAN at the searches' cutoff, in our DFT code, 2 runs (106 atoms): 58 to 60 s each on one H100.", "a stretch of the search for hops, in r²SCAN at the searches' cutoff, in our DFT code, 3 runs (106 atoms): 280 to 823 s each on one H100.", "bands that could complete a lower chain, in r²SCAN at the searches' cutoff, in our DFT code, 2 runs (106 atoms): 32 to 58 s each on one H100.", "single points in r²SCAN, with the search for lower states, in our DFT code, 7 runs (105 to 106 atoms): 79 to 373 s each on 8 vCPUs (AMD EPYC 9755).", "single points in r²SCAN, then r²SCAN+rVV10, then PBEsol, with the search for lower states, in our DFT code, 6 runs (106 atoms): 154 to 216 s each on 8 vCPUs (AMD EPYC 9755).", "single points in HSE06, then DD-PBE0, with the search for lower states, in our DFT code, 6 runs (106 atoms): 27 to 41 s each on one H100.", "relaxations of the film with the guest taken out, in r²SCAN at the searches' cutoff, in our DFT code, 2 runs (105 atoms): 221 to 305 s each on 4 vCPUs (AMD EPYC 9755).", "searches for saddles and their ends with a learned potential, and not DFT, 2 runs (106 atoms): 199 to 443 s each on one shared H100.", "saddles from proposed paths, in r²SCAN at the searches' cutoff, in our DFT code (106 atoms): 54 s on one H100."]}